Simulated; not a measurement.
{"formula": "SrAg2Ta2O7", "space_group": "Immm", "property": "refractive index and optical absorption", "method": {"name": "r²SCAN by independent particles, moved to HSE06's gap, without excitons, local fields, phonons or spin–orbit coupling", "program": "dft", "known_error": "In our tests on 54 crystals with direct gaps over 1.2 eV, it missed the refractive index measured below the gap by 3% on average, while Abbe numbers were about a quarter too high, and absorption near the edge was often only half the measured."}, "notes": ["The onsets share the error of HSE06's gap. In our tests on 25 oxides of early transition metals to which it gave 2 to 4 eV, HSE06 missed the measured gap, mostly an edge of absorption, by 0.4 eV on average, and was usually too wide.", "The remaining notes are on the crystal's structure and ground state.", "r²SCAN puts Cu's and Ag's filled d levels too high, so such a compound's gap is typically 0.8 to 1.5 eV too narrow, and can close."], "caution": "Some of these results are doubtful; see the notes after them.", "structure": {"cell": {"a": 3.959, "b": 3.968, "c": 21.188}, "sites": [["Ag", "4i", 0, 0, 0.2464], ["Sr", "2b", 0, 0.5, 0.5], ["Ta", "4j", 0.5, 0, 0.4023], ["O", "2d", 0.5, 0, 0.5], ["O", "4i", 0, 0, 0.0884], ["O", "4i", 0, 0, 0.4119], ["O", "4j", 0.5, 0, 0.3127]], "relaxed_in": "r²SCAN", "starting_structure": "a calculated one from the Alexandria database"}, "values": {"refractive_index_at_long_wavelengths": 2.13, "electronic_permittivity": 4.55, "refractive_index_at_589_nm": 2.21, "refractive_index_at_589_nm_by_polarisation": {"along a": 2.17, "along b": 2.17, "along c": 2.3}, "birefringence_at_long_wavelengths": 0.095, "birefringence_at_589_nm": 0.128, "abbe_number": 16, "onset_of_direct_absorption_at_1_per_μm_eV": 2.99, "onset_above_band_gap_eV": 0.35, "onset_of_direct_absorption_at_10_per_μm_eV": 5.1, "direct_absorption_at_589_nm_per_μm": 0, "efficiency_of_an_ideal_solar_cell_0.5_μm_thick_by_direct_absorption_percent": 4.7}, "ground_state": {"method": "r²SCAN", "program": "dft", "energy_above_hull_meV_per_atom": 56, "magnetic_order": "none"}, "notes_on_the_results": {"notes": ["Every transition is moved up by 1.18 eV, which makes the least direct gap 2.81 eV, as in HSE06. The band gap in HSE06 is 2.64 eV, and without phonons nothing is absorbed between the two.", "The transition across r²SCAN's least direct gap, at Γ, is weak: its Kane energy 2|p|²/m is 0.14 eV, as a mean over polarisations (0.00 along a, 0.42 along b and 0.00 along c). The first transition at that point whose mean Kane energy is 1 eV or more lies 0.25 eV higher.", "Some polarisation reaches 1 per μm at 2.86 eV, and at 3.02 eV all of them do, a spread of 0.16 eV. By axis, it is first reached at 3.00 eV along a, 2.86 eV along b and 3.02 eV along c.", "Up to 10 eV, the mean ε₂, smoothed by 0.1 eV, has peaks of 1.0 at 3.4 eV, 4.8 at 5.5 eV and 6.4 at 6.8 eV.", "Sunlight (AM1.5G) offers 4.6 mA/cm² above the band gap of 2.64 eV, of which a film 500 nm thick on a mirror, with no reflection at its front, absorbs 2.2 by direct transitions. With only the radiative loss of a perfect absorber with that gap, a film's efficiency would be 4.7%.", "Spin–orbit coupling, which is left out, narrows the least direct gap by 0.05 eV, and may move the onsets by as much."]}, "run_times": {"this_property": ["HSE06 single point with band energies (12 atoms, 147 k-points, bands at 7 k-points): 32 s on 16 vCPUs (AMD EPYC).", "r²SCAN single point with independent-particle optics (12 atoms, 100 k-points, 50-point k-mesh for the optics, 110 bands, k·p interpolation between the k-points): 51 s on 4 vCPUs (AMD EPYC).", "r²SCAN single point with independent-particle optics (12 atoms, 100 k-points, 1 k-point for the optics, 33 empty bands): 13 s on 4 vCPUs (AMD EPYC).", "Together these used 13 vCPU-minutes."]}}